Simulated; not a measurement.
{"what": "Modifying a surface, as before an etch: added Cl, on bare TiN(100)", "coverage": "1 Cl atom in the cell, which is 1.4 per nm², or 1/8 for each (1×1) cell of the unreconstructed face", "series": "The coverage changes, through 1, 2, 4, 6, 8 and 12 in the cell.", "method": "Plane-wave PAW DFT in our DFT code, with a smooth cutoff centred on 570 eV, a shifted 4×4 mesh, a dipole correction, and Gaussian smearing of 0.2 eV, extrapolated to zero. Slabs and gases were relaxed in r²SCAN+rVV10. RPBE and rev-vdW-DF2 are single points on the r²SCAN+rVV10 structures and lattice, and of those only rev-vdW-DF2 has dispersion. The cell keeps the untreated lattice, so a modified layer can be strained. Energies have no zero-point, thermal or spin–orbit terms, and none is a barrier. Each slab's energy had a search for lower electronic states, spin-polarised ones included. Each gas is the lowest of a few shapes, in each functional's own lowest spin, which needn't be the measured ground state.", "starting_surface": "Ti₃₂N₃₂, over 71.4 Å². The slab was cut from the bulk crystal, with 4 atomic layers. The lowest 2 are held at the bulk's places.", "search": "Basin hopping with short anneals, on the learned potentials PET-MAD-XS and PET-MAD-S (1.6), which have no spin, tried 5,661 structures, with the added atoms on the surface, in its bonds and beneath it. The lowest structures with other added elements were also tried here, first on a learned potential. The surface's own atoms could move, but none was added or lost. A structure didn't count if a molecule had come off, if two like added atoms had bonded, if one lay among the held atoms, or if it stood over 6 Å above the starting top. DFT calculated 1 of them and relaxed 1, with PET-MAD-S choosing the optimiser's steps. DFT ranked them without spin, apart from the few that had a search for lower states. The lowest in this cell needn't be the real surface's form, nor one that it can reach.", "known_errors": "This surface's values haven't been checked against measurements. On elemental metals, r²SCAN+rVV10 overbound 14 measured adatoms by a mean 12% of their bonds (0.41 eV), and RPBE erred by 5%. Against nine measured enthalpies of reactions among main-group gases, the bare electronic energies were off by a mean 2% (0.16 eV) in r²SCAN+rVV10, 8% in RPBE, 5% in rev-vdW-DF2 and 2% in HSE06. Against four of tungsten's fluorides, which also lack spin–orbit coupling, r²SCAN+rVV10 overbound by a mean 7% (0.9 eV). Removal energies haven't been checked against measurements, and aren't etch rates. They can jump by several eV between coverages, with how well the hole heals. Of about 1,600 whose remaining atoms another calculation also reached, a fifth were over 10% lower with the rest in its lowest known form. RPBE's removal energies can be far below the others'. In one test each on Si, TiN and HfO₂, relaxing the slabs in RPBE at its own volume raised them by 1, 5 and 19% (up to 0.65 eV), which closed under a fifth of that difference. A second search, twice as hard and from another seed, ended over 0.05 eV a cell above or below the first in 3 of 78 plain overlayers, and in 33 of 76 rebuilt layers. Those 33 differed by a median 3% of the mean reaction energy (0.04 eV), and four by over 10%. On the same structures and one k-point, VASP differed from our DFT code by a mean 0.7% in both 173 reaction energies (0.01 eV) and 100 removal energies (0.03 eV). We relaxed six structures on this face again in r²SCAN+rVV10, on a slab with two more free layers. That raised their mean reaction energies by 1 to 5% (0.05 to 0.13 eV), and moved their changes of the work function by at most 4%.", "lowest_structure_in_r²SCAN+rVV10": "The added atoms lie on the surface, and break none of its back bonds.", "reaction_energies_eV (negative is downhill)": [{"reaction": "1/2 Cl₂(g) → Cl(surface)", "mean_from_the_starting_surface": {"r²SCAN+rVV10": -2.85, "RPBE": -2.27, "rev-vdW-DF2": -2.51}, "methods_on_its_sign": "they agree"}, {"reaction": "Cl(g) → Cl(surface)", "mean_from_the_starting_surface": {"r²SCAN+rVV10": -4.16, "RPBE": -3.56, "rev-vdW-DF2": -3.92}, "methods_on_its_sign": "they agree"}, {"reaction": "HCl(g) → Cl(surface) + 1/2 H₂(g)", "mean_from_the_starting_surface": {"r²SCAN+rVV10": -1.89, "RPBE": -1.36, "rev-vdW-DF2": -1.65}, "methods_on_its_sign": "they agree"}], "taking_off_an_atom": {"about": "The energy to take one atom of the surface into the gas, alone or with ligands from within 5 Å. PET-MAD-S ranked up to 12 unlike atoms that have enough within that reach, mostly with only their own and the nearest others, and DFT relaxed what the easiest of those left behind. That had no further search, so each value is an upper bound on its reaction's energy in this cell. A lone atom was taken from a modified site. Bonds and moves are net changes, since a like atom can drop into the hole. Only these products were tried.", "from_this_surface": [{"leaves_as": "TiCl(g)", "its_unpaired_electrons_in_r²SCAN+rVV10": 3, "energy_eV": {"r²SCAN+rVV10": 7.82, "RPBE": 6.9, "rev-vdW-DF2": 8.17}, "methods_on_the_sign": "they agree", "bonds_cut": {"Ti–N": 5}, "its_ligands": "It had 1 of its 1 ligand already.", "atoms_tried": 2, "largest_move_of_the_rest_Å": 0.1}], "from_the_starting_surface": [{"leaves_as": "Ti(g)", "its_unpaired_electrons_in_r²SCAN+rVV10": 4, "energy_eV": {"r²SCAN+rVV10": 8.52, "RPBE": 8.07, "rev-vdW-DF2": 9.17}, "methods_on_the_sign": "they agree", "bonds_cut": {"Ti–N": 5}, "atoms_tried": 1, "largest_move_of_the_rest_Å": 0.13}]}, "the_modified_layer": {"about": "All in r²SCAN+rVV10, as means over each group. For the surface's own atoms, two numbers are the values before and after the modification. Bonds are judged by distance. A back bond joins two of the starting surface's atoms, other than H and terminal groups, and counts as broken once it's 25% longer or another atom has gone into it. ICOHP (more negative for a stronger covalent bond, and not a bond energy) and the bond order ICOBI come from our DFT code's own, still provisional projection, and compare only between bonds of the same elements. Bader's charges are left out where their basins are in doubt. Löwdin's depend on the projection, and show only trends.", "added_atoms": [{"atoms": "1 Cl, bonded to 1 Ti", "height_over_those_Å": 2.34, "Bader_charge_e": -0.7, "Löwdin_charge_e": -0.46, "Cl–Ti": {"length_Å": 2.335, "ICOHP_eV": -3.92, "ICOBI": 0.7}}], "lowest_and_highest_added_atom_over_the_starting_top_Å": [2.42, 2.42], "mean_distance_to_the_nearest_like_added_atom_Å": {"Cl": 8.45}, "the_surface's_atoms": [{"atoms": "1 Ti, bonded to 1 Cl of the added atoms", "rise_Å": 0.24, "Bader_charge_e": [1.84, 1.96], "change_of_Löwdin_charge_e": 0.06, "back_bonds_an_atom": {"before": 5.0, "kept": 5.0}, "kept_back_bonds": {"to": "N", "length_Å": [2.092, 2.145], "ICOHP_eV": [-3.52, -3.08], "ICOBI": [0.578, 0.489]}}], "broken_back_bonds_in_the_cell": 0}, "levels_eV": {"work_function_before_and_after": {"r²SCAN+rVV10": [2.8, 4.22], "RPBE": [2.63, 4.06], "rev-vdW-DF2": [3.19, 4.5]}, "its_change": {"r²SCAN+rVV10": 1.42, "RPBE": 1.43, "rev-vdW-DF2": 1.31}}, "other_structures": {"others_that_r²SCAN+rVV10_relaxed_to_within_0.01_to_0.2_eV_a_cell": 0}, "structure": {"about": "Relaxed in r²SCAN+rVV10, in Cartesian Å, and without its 32 deepest atoms.", "cell": [[8.449, 0.0, 0.0], [0.0, 8.449, 0.0], [0.0, 0.0, 26.0]], "added": ["Cl 8.45 4.22 10.80"], "others": ["Ti 0.00 4.22 8.46", "N 4.22 2.11 8.38", "N 6.34 0.00 8.38", "N 4.22 6.33 8.38", "N 2.11 0.00 8.38", "N 6.32 4.22 8.33", "N 0.00 6.35 8.33", "N 0.00 2.10 8.33", "N 2.13 4.22 8.33", "Ti 2.11 6.33 8.23", "Ti 2.11 2.11 8.23", "Ti 6.34 6.33 8.23", "Ti 4.22 0.00 8.23", "Ti 6.34 2.11 8.23", "Ti 0.00 0.00 8.22", "Ti 4.22 4.22 8.22", "N 0.00 4.22 6.27", "N 0.00 0.00 6.24", "N 4.22 4.22 6.24", "N 2.11 6.34 6.24", "N 2.11 2.11 6.24", "N 6.34 6.34 6.24", "N 6.34 2.11 6.24", "N 4.22 0.00 6.24", "Ti 4.22 6.34 6.22", "Ti 6.34 0.00 6.22", "Ti 2.11 0.00 6.22", "Ti 4.22 2.11 6.22", "Ti 2.08 4.22 6.21", "Ti 6.37 4.22 6.21", "Ti 0.00 6.31 6.21", "Ti 0.00 2.14 6.21"]}, "run_times": ["r²SCAN+rVV10 relaxation of the starting surface in our DFT code, with other functionals' single points (64 atoms): 906 s on 16 vCPUs (AMD EPYC).", "r²SCAN+rVV10 relaxations of a gas in our DFT code, with other functionals' single points, 6 runs (1 to 2 atoms): 29 to 2,824 s each on 8 vCPUs (AMD EPYC).", "relaxations with the treatment undone, on the learned potential PET-MAD-S (1.6): 18 s on 32 vCPUs (AMD EPYC).", "r²SCAN+rVV10 relaxations of the surfaces that products leave behind, in our DFT code, with other functionals' single points, 2 runs (63 atoms): 399 to 661 s each on 32 vCPUs (AMD EPYC).", "basin hopping on the learned potentials PET-MAD-XS and PET-MAD-S (1.6), 2 runs (65 atoms): 660 to 804 s each on 16 vCPUs (AMD EPYC).", "r²SCAN+rVV10 relaxations of a coverage's candidates in our DFT code, with other functionals' single points (65 atoms): 588 s on 32 vCPUs (AMD EPYC).", "relaxations with a learned potential, and not DFT (65 atoms): 1 s on one shared H100.", "a look for atoms to remove, on the learned potential PET-MAD-S (1.6): 20 s on 32 vCPUs (AMD EPYC 9755)."]}